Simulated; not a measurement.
{"series": "decomposition of an adsorbed fragment, as the top layers change (reaction: BH* → B* + H*; crystal: Si; face: (001)-2×1; cover of the other sites: none; site: neighbouring atoms of two dimers in one row, bridged)", "what_changes": "the top layers", "about": "These values are gathered from the members' own records, and the series may have further members that aren't given here. A pair of members is compared in the methods that have both. The methods disagree on it if two put it in opposite orders, each by more than any stated margin, and it's otherwise too close to tell if one is within that margin. Signs are counted likewise. A percentage is null where the mean size is within the margin. Agreement between methods doesn't show that they're right.", "quantities": [{"quantity": "the barrier from the lowest earlier minimum on the surface to the saddle, in eV", "methods_and_checks": ["Plane-wave PAW DFT on slabs in the DFT code, with no zero-point terms. A learned potential proposed the structures, r²SCAN+rVV10 converged them, and any other method is a single point on those. This sort of step missed our check against measurements. Against a barrier that we estimated from the measured lifetime of SiH₃ on Si(001) and an assumed prefactor, with zero-point terms added and the lowest of our mechanisms, r²SCAN+rVV10 was 0.34 eV too low (36% of its size). On the same structures the error was 0.34 eV (37%) in HSE06-D3(BJ), 0.53 eV (56%) in rev-vdW-DF2, 0.40 eV (43%) in RPBE. RPBE has no dispersion term, so can put a state that dispersion binds, as it does a large adsorbed molecule, far too high. The methods' agreement is therefore also counted without it."], "members": [{"member": "the crystal's own, bridging neighbouring atoms of two dimers in one row (Si and Si)", "note": "Its own record lists a doubt. The program warned of one of its states in HSE06-D3(BJ).", "r²SCAN+rVV10": 2.03, "HSE06-D3(BJ)": 2.21, "rev-vdW-DF2": 1.89, "RPBE": 1.88}, {"member": "with its top layer of Ge, bridging neighbouring atoms of two dimers in one row (Ge and Ge)", "note": "Its own record lists a doubt.", "r²SCAN+rVV10": 2.58, "HSE06-D3(BJ)": 2.82, "rev-vdW-DF2": 2.4, "RPBE": 2.44}], "agreement": {"margin": 0.03, "all methods but RPBE": {"on_each_member's_sign": {"agree": 2, "disagree": 0}, "on_each_pair's_order": {"agree": 1, "disagree": 0}}, "all methods": {"on_each_member's_sign": {"agree": 2, "disagree": 0}, "on_each_pair's_order": {"agree": 1, "disagree": 0}}, "HSE06-D3(BJ) against r²SCAN+rVV10": {"on_each_member's_sign": {"agree": 2, "disagree": 0}, "on_each_pair's_order": {"agree": 1, "disagree": 0}, "mean_difference": 0.21, "mean_absolute_difference_as_percent_of_the_mean_size": 9.1, "mean_absolute_difference_in_changes_between_members_as_percent_of_their_mean_size": 10.9}, "rev-vdW-DF2 against r²SCAN+rVV10": {"on_each_member's_sign": {"agree": 2, "disagree": 0}, "on_each_pair's_order": {"agree": 1, "disagree": 0}, "mean_difference": -0.16, "mean_absolute_difference_as_percent_of_the_mean_size": 6.9, "mean_absolute_difference_in_changes_between_members_as_percent_of_their_mean_size": 7.3}, "RPBE against r²SCAN+rVV10": {"on_each_member's_sign": {"agree": 2, "disagree": 0}, "on_each_pair's_order": {"agree": 1, "disagree": 0}, "mean_difference": -0.145, "mean_absolute_difference_as_percent_of_the_mean_size": 6.3, "mean_absolute_difference_in_changes_between_members_as_percent_of_their_mean_size": 1.8}}}, {"quantity": "the largest rise on the whole way from the reactants to the products, any desorption included, in eV", "methods_and_checks": ["Plane-wave PAW DFT on slabs in the DFT code, with no zero-point terms. A learned potential proposed the structures, r²SCAN+rVV10 converged them, and any other method is a single point on those. This sort of step missed our check against measurements. Against a barrier that we estimated from the measured lifetime of SiH₃ on Si(001) and an assumed prefactor, with zero-point terms added and the lowest of our mechanisms, r²SCAN+rVV10 was 0.34 eV too low (36% of its size). On the same structures the error was 0.34 eV (37%) in HSE06-D3(BJ), 0.53 eV (56%) in rev-vdW-DF2, 0.40 eV (43%) in RPBE. RPBE has no dispersion term, so can put a state that dispersion binds, as it does a large adsorbed molecule, far too high. The methods' agreement is therefore also counted without it."], "members": [{"member": "the crystal's own, bridging neighbouring atoms of two dimers in one row (Si and Si)", "note": "Its own record lists a doubt. The program warned of one of its states in HSE06-D3(BJ).", "r²SCAN+rVV10": 2.03, "HSE06-D3(BJ)": 2.21, "rev-vdW-DF2": 1.89, "RPBE": 1.88}, {"member": "with its top layer of Ge, bridging neighbouring atoms of two dimers in one row (Ge and Ge)", "note": "Its own record lists a doubt.", "r²SCAN+rVV10": 2.58, "HSE06-D3(BJ)": 2.82, "rev-vdW-DF2": 2.4, "RPBE": 2.44}], "agreement": {"margin": 0.03, "all methods but RPBE": {"on_each_member's_sign": {"agree": 2, "disagree": 0}, "on_each_pair's_order": {"agree": 1, "disagree": 0}}, "all methods": {"on_each_member's_sign": {"agree": 2, "disagree": 0}, "on_each_pair's_order": {"agree": 1, "disagree": 0}}, "HSE06-D3(BJ) against r²SCAN+rVV10": {"on_each_member's_sign": {"agree": 2, "disagree": 0}, "on_each_pair's_order": {"agree": 1, "disagree": 0}, "mean_difference": 0.21, "mean_absolute_difference_as_percent_of_the_mean_size": 9.1, "mean_absolute_difference_in_changes_between_members_as_percent_of_their_mean_size": 10.9}, "rev-vdW-DF2 against r²SCAN+rVV10": {"on_each_member's_sign": {"agree": 2, "disagree": 0}, "on_each_pair's_order": {"agree": 1, "disagree": 0}, "mean_difference": -0.16, "mean_absolute_difference_as_percent_of_the_mean_size": 6.9, "mean_absolute_difference_in_changes_between_members_as_percent_of_their_mean_size": 7.3}, "RPBE against r²SCAN+rVV10": {"on_each_member's_sign": {"agree": 2, "disagree": 0}, "on_each_pair's_order": {"agree": 1, "disagree": 0}, "mean_difference": -0.145, "mean_absolute_difference_as_percent_of_the_mean_size": 6.3, "mean_absolute_difference_in_changes_between_members_as_percent_of_their_mean_size": 1.8}}}, {"quantity": "the reaction energy, in eV", "methods_and_checks": ["Plane-wave PAW DFT on slabs in the DFT code, with no zero-point terms. A learned potential proposed the structures, r²SCAN+rVV10 converged them, and any other method is a single point on those. This sort of step missed our check against measurements. Against a barrier that we estimated from the measured lifetime of SiH₃ on Si(001) and an assumed prefactor, with zero-point terms added and the lowest of our mechanisms, r²SCAN+rVV10 was 0.34 eV too low (36% of its size). On the same structures the error was 0.34 eV (37%) in HSE06-D3(BJ), 0.53 eV (56%) in rev-vdW-DF2, 0.40 eV (43%) in RPBE. RPBE has no dispersion term, so can put a state that dispersion binds, as it does a large adsorbed molecule, far too high. The methods' agreement is therefore also counted without it."], "members": [{"member": "the crystal's own, bridging neighbouring atoms of two dimers in one row (Si and Si)", "note": "Its own record lists a doubt. The program warned of one of its states in rev-vdW-DF2 and RPBE.", "r²SCAN+rVV10": 0.45, "HSE06-D3(BJ)": 0.61, "rev-vdW-DF2": 0.53, "RPBE": 0.5}, {"member": "with its top layer of Ge, bridging neighbouring atoms of two dimers in one row (Ge and Ge)", "note": "Its own record lists a doubt.", "r²SCAN+rVV10": 0.75, "HSE06-D3(BJ)": 0.89, "rev-vdW-DF2": 0.83, "RPBE": 0.85}], "agreement": {"margin": 0.03, "all methods but RPBE": {"on_each_member's_sign": {"agree": 2, "disagree": 0}, "on_each_pair's_order": {"agree": 1, "disagree": 0}}, "all methods": {"on_each_member's_sign": {"agree": 2, "disagree": 0}, "on_each_pair's_order": {"agree": 1, "disagree": 0}}, "HSE06-D3(BJ) against r²SCAN+rVV10": {"on_each_member's_sign": {"agree": 2, "disagree": 0}, "on_each_pair's_order": {"agree": 1, "disagree": 0}, "mean_difference": 0.15, "mean_absolute_difference_as_percent_of_the_mean_size": 25.0, "mean_absolute_difference_in_changes_between_members_as_percent_of_their_mean_size": 6.7}, "rev-vdW-DF2 against r²SCAN+rVV10": {"on_each_member's_sign": {"agree": 2, "disagree": 0}, "on_each_pair's_order": {"agree": 1, "disagree": 0}, "mean_difference": 0.08, "mean_absolute_difference_as_percent_of_the_mean_size": 13.3, "mean_absolute_difference_in_changes_between_members_as_percent_of_their_mean_size": 0.0}, "RPBE against r²SCAN+rVV10": {"on_each_member's_sign": {"agree": 2, "disagree": 0}, "on_each_pair's_order": {"agree": 1, "disagree": 0}, "mean_difference": 0.075, "mean_absolute_difference_as_percent_of_the_mean_size": 12.5, "mean_absolute_difference_in_changes_between_members_as_percent_of_their_mean_size": 16.7}}}]}